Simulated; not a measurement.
{"formula": "SnP2N4", "space_group": "Cmm2", "property": "phonon spectrum", "method": {"name": "harmonic phonons by finite displacements in r²SCAN", "program": "The DFT code for the forces and phonopy 4.13 for the interpolation, with our own scripts for the force constants and sums", "known_error": "In our tests of r²SCAN on insulators without moments, the highest optical frequency at Γ, without any longitudinal shift, was typically 1.3% from the measured one (91 crystals) and the entropy at 298 K 1.2% (62), with nine in ten within about 6 and 4%, but one soft polar mode was 30% too low."}, "notes": ["The force constants are from frozen waves at 6 distinct wavevectors, on a superlattice that is at least 16 Å across.", "The LO–TO splitting is from Born charges and ε∞ found by perturbation theory with r²SCAN.", "The optical frequencies at Γ are without the shift of the longitudinal modes.", "The sums over the modes are given whether or not the crystal survives to each temperature, and leave out anharmonicity and thermal expansion.", "An instability between the calculated wavevectors could be missed, as could a weak one to a uniform strain.", "The Debye temperature is that of a Debye spectrum with the same mean frequency, and can lie far from the usual one, which rests on the sound waves.", "The dispersion's lines are in the reciprocal axes of the conventional cell, and run from Γ up to the wave that doubles the primitive cell. A point with * is interpolated, which is least sure for the lowest branches, and can make a real mode imaginary. At ζ = 0 the longitudinal modes have their shift for that direction. Only the lowest and the highest modes are listed, and … stands for the rest.", "Wavevectors q are in the reciprocal axes of the conventional cell.", "The values leave out spin–orbit coupling.", "The remaining notes are on the crystal's structure and ground state.", "The gap in r²SCAN is typically 20 to 30% too narrow, by our tests."], "values": {"has_imaginary_modes": false, "highest_frequency_cm-1": 1298, "optical_frequencies_at_gamma_cm-1": [83, 88, 93, 97, 98, 98, 104, 106, 116, 116, 124, 129, 131, 136, 142, 153, 168, 170, 175, 183, 187, 193, 200, 202, 224, 235, 236, 236, 236, 251, 283, 285, 296, 303, 304, 311, 316, 325, 328, 347, 348, 352, 359, 365, 381, 390, 397, 407, 410, 420, 422, 456, 458, 460, 462, 476, 477, 490, 492, 509, 510, 512, 513, 530, 540, 546, 559, 567, 567, 575, 586, 593, 619, 624, 640, 663, 665, 677, 691, 691, 695, 700, 711, 720, 739, 744, 769, 779, 782, 795, 800, 804, 813, 819, 833, 848, 886, 887, 890, 956, 981, 1000, 1000, 1003, 1013, 1022, 1024, 1025, 1038, 1040, 1071, 1089, 1094, 1105, 1107, 1109, 1130, 1220, 1222, 1237, 1261, 1267, 1272], "highest_longitudinal_frequency_at_gamma_cm-1": 1298, "frequencies_at_zone_boundary_cm-1": {"q = (1, 0, 0)": [69, 77, 86, 92, 92, 95, 98, 98, 98, 103, 107, 110, 117, 122, 123, 126, 134, 144, 144, 155, 163, 180, 186, 193, 194, 201, 204, 210, 218, 229, 229, 237, 246, 258, 266, 267, 296, 305, 305, 315, 321, 354, 355, 370, 376, 380, 388, 396, 406, 413, 414, 423, 428, 434, 438, 442, 446, 468, 474, 477, 478, 481, 486, 490, 517, 529, 542, 548, 550, 551, 566, 572, 572, 578, 616, 627, 632, 635, 655, 658, 664, 690, 692, 693, 694, 716, 722, 747, 749, 764, 775, 783, 795, 798, 802, 806, 824, 845, 855, 868, 908, 926, 969, 976, 981, 991, 1010, 1017, 1019, 1029, 1037, 1055, 1061, 1078, 1088, 1094, 1105, 1116, 1120, 1133, 1209, 1232, 1241, 1260, 1267, 1287], "q = (0, 0, 1/2)": [71, 72, 80, 86, 89, 94, 95, 98, 103, 105, 108, 108, 110, 116, 126, 127, 131, 138, 141, 166, 167, 176, 189, 197, 199, 202, 205, 207, 224, 225, 236, 240, 242, 267, 267, 275, 284, 312, 329, 330, 337, 344, 347, 349, 358, 370, 384, 394, 401, 402, 418, 421, 424, 426, 428, 452, 452, 465, 466, 468, 491, 496, 503, 506, 521, 522, 534, 538, 540, 559, 574, 575, 583, 586, 588, 608, 625, 637, 647, 676, 685, 688, 692, 703, 713, 714, 728, 731, 746, 764, 774, 782, 786, 795, 815, 823, 824, 832, 871, 887, 892, 894, 961, 983, 991, 996, 1001, 1021, 1022, 1025, 1038, 1046, 1075, 1080, 1092, 1095, 1106, 1108, 1116, 1127, 1218, 1224, 1238, 1263, 1264, 1295], "q = (1/2, 1/2, 0)": [73, 77, 81, 82, 89, 95, 96, 98, 102, 102, 106, 108, 118, 119, 120, 125, 130, 135, 155, 163, 165, 166, 188, 194, 198, 200, 205, 213, 221, 235, 236, 239, 253, 258, 271, 281, 284, 300, 324, 326, 332, 343, 344, 348, 373, 376, 377, 393, 403, 406, 416, 420, 423, 424, 436, 452, 455, 459, 466, 469, 490, 491, 498, 520, 523, 523, 527, 540, 552, 560, 563, 569, 575, 585, 593, 614, 632, 638, 647, 677, 679, 684, 695, 698, 714, 721, 726, 727, 749, 750, 779, 790, 795, 796, 812, 815, 823, 835, 864, 889, 894, 899, 968, 969, 997, 999, 1010, 1020, 1023, 1025, 1027, 1042, 1066, 1083, 1093, 1094, 1106, 1114, 1121, 1126, 1224, 1227, 1233, 1264, 1265, 1290], "q = (1/2, 1/2, 1/2)": [75, 82, 84, 86, 92, 96, 98, 98, 99, 103, 105, 114, 117, 121, 122, 125, 129, 137, 149, 161, 171, 172, 183, 185, 196, 199, 207, 208, 227, 227, 230, 232, 245, 259, 265, 278, 293, 295, 316, 318, 321, 351, 364, 367, 379, 380, 390, 393, 402, 402, 422, 428, 432, 435, 436, 437, 449, 459, 471, 474, 477, 481, 495, 501, 501, 526, 535, 549, 551, 558, 562, 567, 583, 587, 615, 626, 627, 636, 650, 659, 667, 684, 693, 696, 708, 709, 716, 743, 760, 765, 778, 782, 784, 800, 810, 811, 825, 841, 858, 863, 913, 918, 972, 974, 989, 992, 1001, 1015, 1024, 1026, 1031, 1049, 1063, 1084, 1096, 1098, 1106, 1109, 1124, 1130, 1224, 1226, 1234, 1252, 1266, 1290], "q = (1, 0, 1/2)": [81, 84, 86, 88, 88, 91, 98, 101, 109, 110, 110, 111, 113, 124, 125, 130, 141, 153, 158, 166, 168, 169, 171, 175, 185, 192, 213, 221, 223, 226, 228, 233, 248, 257, 266, 267, 271, 271, 279, 286, 365, 371, 373, 378, 379, 386, 388, 390, 400, 417, 427, 429, 431, 434, 435, 445, 451, 465, 468, 478, 480, 493, 494, 497, 509, 513, 520, 530, 531, 548, 577, 579, 591, 594, 609, 630, 634, 635, 638, 650, 658, 684, 688, 696, 711, 712, 718, 748, 749, 768, 776, 781, 794, 796, 798, 810, 816, 850, 856, 868, 894, 956, 973, 980, 980, 988, 994, 1010, 1026, 1028, 1036, 1056, 1058, 1086, 1096, 1096, 1107, 1117, 1124, 1127, 1209, 1232, 1235, 1255, 1261, 1288]}, "dispersion_cm-1": {"(ζ, 0, 0)": {"ζ = 0": [0, 0, 0, 83, 88, 93, 97, 98, 98, 104, 106, 116, 116, 124, 129, 131, 136, 153, "…", 1222, 1255, 1261, 1267, 1272], "ζ = 1/2*": [51, 60, 83, 86, 90, 95, 95, 96, 99, 103, 105, 108, 114, 118, 125, "…", 1224, 1249, 1258, 1268, 1282], "ζ = 1": [69, 77, 86, 92, 92, 95, 98, 98, 98, 103, 107, 110, 117, 122, 123, 126, "…", 1232, 1241, 1260, 1267, 1287]}, "(0, ζ, 0)": {"ζ = 0": [0, 0, 0, 83, 88, 93, 97, 98, 98, 104, 107, 116, 116, 124, 129, 131, 136, "…", 1224, 1237, 1261, 1272, 1298], "ζ = 1/2*": [50, 56, 86, 88, 89, 91, 94, 97, 103, 103, 110, 111, 115, 121, 123, "…", 1232, 1234, 1261, 1267, 1294], "ζ = 1": [69, 77, 86, 92, 92, 95, 98, 98, 98, 103, 107, 110, 117, 122, 123, 126, "…", 1232, 1241, 1260, 1267, 1287]}, "(0, 0, ζ)": {"ζ = 0": [0, 0, 0, 83, 88, 93, 97, 98, 98, 104, 106, 116, 116, 124, 129, 131, 142, "…", 1222, 1237, 1261, 1267, 1296], "ζ = 1/4*": [43, 45, 57, 83, 89, 95, 97, 98, 98, 105, 106, 112, 117, 119, 128, "…", 1223, 1237, 1262, 1266, 1296], "ζ = 1/2": [71, 72, 80, 86, 89, 94, 95, 98, 103, 105, 107, 108, 110, 116, 126, "…", 1224, 1238, 1263, 1264, 1295]}}, "density_of_states": {"bin_width_cm-1": 100, "percent_of_modes": [6, 14, 10, 9, 12, 9, 7, 8, 6, 4, 8, 3, 5]}, "mean_frequency_cm-1": 554, "mean_frequency_by_element_cm-1": {"Sn": 124, "P": 582, "N": 648}, "debye_temperature_of_the_mean_frequency_K": 1064, "widest_gap_cm-1": 76, "branch_groups": [{"branches": 120, "range_cm-1": [0, 1133], "kinetic_energy_percent": {"N": 56, "P": 29, "Sn": 15}}, {"branches": 6, "range_cm-1": [1209, 1298], "kinetic_energy_percent": {"N": 84, "P": 16}}], "zero_point_energy_meV_per_atom": 103.1, "vibrational_free_energy_meV_per_atom": {"50 K": 103, "100 K": 102, "200 K": 95, "298 K": 84, "600 K": 19, "1000 K": -117}, "vibrational_entropy_J_per_K_mol_atoms": {"50 K": 0.9, "100 K": 3.5, "200 K": 8.9, "298 K": 14.0, "600 K": 26.6, "1000 K": 38.0}, "isochoric_heat_capacity_J_per_K_mol_atoms": {"50 K": 2.2, "100 K": 5.4, "200 K": 10.7, "298 K": 14.7, "600 K": 20.9, "1000 K": 23.3}, "isochoric_specific_heat_at_298_K_J_per_g_K": 0.436, "mean_on_site_force_constant_N_per_m": {"Sn": 144, "P": 769, "N": 439}, "rms_displacement_along_one_axis_at_298_K_Å": {"Sn": 0.076, "P": 0.057, "N": 0.073}, "rms_displacement_along_one_axis_at_0_K_Å": {"Sn": 0.036, "P": 0.037, "N": 0.052}, "rms_displacement_by_axis_at_298_K_Å": {"Sn": {"a": 0.078, "b": 0.072, "c": 0.079}, "P": {"a": 0.056, "b": 0.057, "c": 0.058}, "N": {"a": 0.073, "b": 0.072, "c": 0.074}}}, "structure": {"cell": {"a": 11.743, "b": 11.845, "c": 8.249}, "sites": [["Sn", "4d", 0.1478, 0, 0], ["Sn", "4e", 0, 0.1492, 0.2921], ["Sn", "4e", 0, 0.349, 0.7813], ["P", "4c", 0.25, 0.25, 0.3981], ["P", "4c", 0.25, 0.25, 0.8948], ["P", "8f", 0.124, 0.3778, 0.1465], ["P", "8f", 0.1284, 0.1237, 0.6404], ["N", "4d", 0.1421, 0, 0.7278], ["N", "4d", 0.3571, 0, 0.2188], ["N", "4e", 0, 0.1443, 0.5646], ["N", "4e", 0, 0.3536, 0.0592], ["N", "8f", 0.1364, 0.2158, 0.7915], ["N", "8f", 0.1377, 0.2791, 0.2833], ["N", "8f", 0.2168, 0.1399, 0.4991], ["N", "8f", 0.2179, 0.3633, 0.9974]], "relaxed_in": "r²SCAN", "starting_structure": "a calculated one from the Open Quantum Materials Database"}, "ground_state": {"method": "r²SCAN", "program": "dft", "energy_above_hull_meV_per_atom": 0, "magnetic_order": "none"}, "notes_on_the_results": {"notes": ["The zone's boundary is listed only where a wave doubles the cell. The softest mode there has 69% of its kinetic energy on Sn, 17% on P and 14% on N, and moves the atoms mostly along a. Sn moves furthest."]}, "run_times": {"this_property": ["r²SCAN single point (42 atoms, 32 k-points): 94 s on 4 vCPUs (Intel Xeon).", "r²SCAN single point, 303 runs: from 10 s (42 atoms, 32 k-points) to 1.7 min (84 atoms, 16 k-points) on 16 vCPUs, summing to 3.7 h.", "r²SCAN DFPT permittivity and Born charges with their ground state (42 atoms, 3×3×3 k-mesh, further k-points of its own for the field's response): 40 s on 16 vCPUs (Intel Xeon).", "phonopy, phonon spectrum and thermal properties from given force constants (42 atoms): 25 s on 4 vCPUs (Intel Xeon).", "phonopy, phonon density of states from given force constants (42 atoms): 4 s on 4 vCPUs (Intel Xeon).", "phonopy, phonon dispersion from given force constants (42 atoms): 3 s on 4 vCPUs (Intel Xeon).", "Together these used 60 vCPU-hours."]}}